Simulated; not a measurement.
{"formula": "MoSi2O6", "space_group": "C2/c", "property": "electric field gradients and quadrupole couplings", "method": {"name": "r²SCAN+U (U = 2.7 eV on Mo)", "program": "dft", "known_error": "In our tests on 74 crystals, none a known magnet or with a U, 83 quadrupole couplings lay typically 10% from the measured ones, but small ones can be far off, and in four salts with nearly degenerate d orbitals Fe's Mössbauer splittings were mostly 1.6 to 3 times too large."}, "notes": ["The gradients are for atoms at rest. Vzz is the tensor's principal value of largest size. A coupling is the size of eQVzz/h, for the isotope's tabulated quadrupole moment Q (Stone, IAEA, INDC(NDS)-0833, 2021). A site's number counts its element's sites in the structure's order.", "The gradients are those of the magnetic state, whose order, uneven filling of the orbitals or slight distortion can give a site a gradient or an asymmetry that the structure's symmetry forbids. Where it makes a site's atoms differ, the largest is given. An NQR line leaves out the hyperfine field of that order, which would split it.", "The remaining notes are on the crystal's structure and ground state.", "The gap in r²SCAN+U may be too narrow, but a U on Mo or W can also open a gap in a crystal that is really a metal.", "r²SCAN+U can choose the wrong magnetic order, or give one to a crystal that really has none."], "caution": "Some of these results are doubtful; see the notes after them.", "structure": {"cell": {"a": 9.721, "b": 9.066, "c": 5.367, "beta": 110.74}, "sites": [["Mo", "4e", 0, 0.107, 0.25], ["Si", "8f", 0.1939, 0.4188, 0.2473], ["O", "8f", 0.1233, 0.0643, 0.6337], ["O", "8f", 0.1399, 0.2508, 0.2092], ["O", "8f", 0.1386, 0.498, 0.4642]], "relaxed_in": "r²SCAN+U (U = 2.7 eV on Mo)", "starting_structure": "a calculated one from the Alexandria database"}, "values": {"sites": {"Mo": {"Vzz_1e21_V_per_m2": -14.7, "asymmetry": 0.19, "isotope": "95Mo", "quadrupole_coupling_size_MHz": 7.82, "highest_NQR_line_MHz": 2.33}, "Si": {"Vzz_1e21_V_per_m2": 2.79, "asymmetry": 0.37}, "O1": {"Vzz_1e21_V_per_m2": -5.89, "asymmetry": 0.8, "Vzz_axis": "at 73° to its shortest bond (to Si)", "isotope": "17O", "quadrupole_coupling_size_MHz": 3.65, "highest_NQR_line_MHz": 0.996}, "O2": {"Vzz_1e21_V_per_m2": 7.59, "asymmetry": 0.18, "Vzz_axis": "at 19° to its shortest bond (to Si)", "isotope": "17O", "quadrupole_coupling_size_MHz": 4.7, "highest_NQR_line_MHz": 1.4}, "O3": {"Vzz_1e21_V_per_m2": 9.22, "asymmetry": 0.13, "Vzz_axis": "at 17° to its shortest bond (to Si)", "isotope": "17O", "quadrupole_coupling_size_MHz": 5.71, "highest_NQR_line_MHz": 1.71}}}, "ground_state": {"method": "r²SCAN+U", "program": "dft", "energy_above_hull_meV_per_atom": 85, "magnetic_order": "ferromagnetic", "kind_of_order_is_decided_in_this_method": false}, "notes_on_the_results": {"notes": ["By Löwdin's projections, O1's p orbital along the axis of Vzz holds 1.79 electrons, and the two across it 1.65 each on average; O2's p orbital along the axis of Vzz holds 1.58 electrons, and the two across it 1.77 each on average; O3's p orbital along the axis of Vzz holds 1.59 electrons, and the two across it 1.81 each on average. These counts move charge from anions to cations, so they compare only between sites with like neighbours, and to about 0.03 electron. In our tests such counts followed large changes of a gradient, but not always those of about 10%.", "Where the asymmetry is near 1, Vzz's sign and axis say little.", "The remaining notes are on the crystal's structure and ground state.", "Started from a learned potential's guess instead, DFT relaxes the crystal into another form, with space group C2/c and 11.98 Å³ per atom, which is 5 meV per atom lower.", "Another structure of this formula, one from the Materials Project in space group C2/c too but with its atoms arranged differently, lies 5 meV per atom below the crystal.", "The electrons with a U may settle in several states, and this is the lowest that a search found in this cell.", "A U works against bonds between atoms of Mo or W, and favours moments in their place: in our tests with r²SCAN, it removed the pairs of MoO₂'s measured structure, and took the real La₂Mo₂O₇ from 9 to 67 meV per atom above the hull. Here such atoms have moments and lie near enough to bond, so those moments, the structure and any gap may be false, and the crystal may seem more stable than it is."]}, "run_times": {"this_property": ["r²SCAN+U single point with electric field gradients (18 atoms, 192 k-points, spin-polarised): 17 s on 16 vCPUs (AMD EPYC).", "r²SCAN+U single point (18 atoms, 192 k-points, spin-polarised): 22 s on 16 vCPUs (AMD EPYC).", "Together these used 10 vCPU-minutes."]}}